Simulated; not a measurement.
{"material": "amorphous La₀.₉Be₀.₁O₁.₄₅ on 4H-SiC", "family": "amorphous insulators on GaN and silicon carbide", "design": {"channel": "4H-SiC", "host": "La", "guest": "Be", "share": 0.1, "nitrogen": 0}, "what": "one periodic stack of amorphous La₀.₉Be₀.₁O₁.₄₅ and 4H-SiC(0001), with two interfaces", "formula": "Be4La32C120H24O64Si120", "method": "Quenched from the melt with the learned potential PET-MAD, and partly relaxed in r²SCAN with the channel's inner planes held. The barriers use this stack's line-up, HSE06 edges for the channel, and dielectric-dependent PBE0 edges for the vibrating glass. The channel is two mirrored halves, whose backs are capped with hydrogen and face each other across a gap.", "check_against_measurements": {"summary": "Barriers for holes were compared with 18 photoemission values from three groups, mostly of simple oxides on GaN. A change of insulator within one group's values was 0.63 eV off, against 1.03 eV for predicting no change, but among the metal oxides alone it was hardly better than predicting no change. Barriers for electrons failed the same check (1.6 eV off, no better than no change), and oxynitrides, the interface's own dipole and the other properties are unchecked.", "properties": {"barrier for holes": {"bar": "missed, with an error in a change of 0.63 eV, where 0.5 was allowed and predicting no change gives 1.03", "least_change_taken_as_resolved": "0.65 eV"}}, "failed": {"barrier for electrons": "an error in a change of 1.63 eV, against a bar of 0.50 and 1.60 for predicting no change"}}, "known_limit": "Against 12 measured cases on GaN and SiC, ten of this method's conduction edges were within about 0.8 eV, as often high as low. MgO's was about 3 eV too low, and that of an oxide of Al and Ti 1.5 eV too high. So a change in the barrier for electrons between insulators was no better than predicting none.", "caveats": ["By our own rule, a cell is partly crystallised if its cations' strongest Bragg peak is over half a perfect crystal's. Glassy ones have 0.15 to 0.4 of it, and some lie between.", "The hybrid's gaps of these glasses can miss those of real films by about 2 eV either way. Silica's is 9.9 eV against a measured 8.9 (Afanas'ev and Stesmans, 2000), and MgO's barriers on GaN are 2.3 eV for holes and 0.1 for electrons, against a measured 1.2 and 2.8 (Supardan and colleagues, 2019)."], "quench_ps": 13.8, "partly_crystallised": false, "strongest_bragg_peak_of_the_cations": 0.338, "barriers_ev": {"electrons": 0.494, "holes": 1.636}, "r2scan_gap_at_one_k_point_ev": 1.705, "largest_force_left_ev_angstrom": 0.052, "structure_from_learned_potential": {"lattice_angstrom": [[9.228, 5.328, 0.0], [-9.228, 5.328, 0.0], [0.0, 0.0, 46.015]], "sites_fractional": [["Si", 0.9985, 0.5008, 0.596], ["Si", 0.1658, 0.8335, 0.5963], ["Si", 0.0025, 1.0, 0.5833], ["Si", 0.167, 0.3308, 0.5944], ["Si", 0.3339, 0.6672, 0.5979], ["Si", 0.3318, 0.1621, 0.5968], ["Si", 0.4989, 0.4989, 0.5964], ["Si", 0.6704, 0.8358, 0.596], ["Si", 0.5019, 0.0012, 0.5965], ["Si", 0.6674, 0.3347, 0.599], ["Si", 0.831, 0.6691, 0.5962], ["Si", 0.8364, 0.1701, 0.5948], ["C", 0.1674, 0.6673, 0.5829], ["C", 0.3336, 0.9985, 0.5823], ["C", 0.1705, 0.1671, 0.5802], ["C", 0.3332, 0.5008, 0.5824], ["C", 0.5017, 0.8335, 0.583], ["C", 0.4994, 0.3311, 0.5834], ["C", 0.6653, 0.6673, 0.5821], ["C", 0.8346, 0.0018, 0.5806], ["C", 0.6682, 0.1693, 0.5828], ["C", 0.8312, 0.5011, 0.583], ["C", 0.9995, 0.8308, 0.5808], ["C", 0.0018, 0.3356, 0.5814], ["Si", 0.1674, 0.6668, 0.5415], ["Si", 0.3339, 0.9998, 0.5413], ["Si", 0.1688, 0.1679, 0.5393], ["Si", 0.3335, 0.501, 0.5413], ["Si", 0.4996, 0.8327, 0.5415], ["Si", 0.5005, 0.3328, 0.5418], ["Si", 0.6657, 0.6661, 0.5411], ["Si", 0.8321, 0.0001, 0.5394], ["Si", 0.6666, 0.1679, 0.5415], ["Si", 0.832, 0.4995, 0.5416], ["Si", 0.9999, 0.8315, 0.5396], ["Si", 0.0003, 0.3345, 0.5407], ["C", 0.1667, 0.5, 0.5273], ["C", 0.3333, 0.8333, 0.5273], ["C", 0.1667, 1.0, 0.5273], ["C", 0.3333, 0.3333, 0.5273], ["C", 0.5, 0.6667, 0.5273], ["C", 0.5, 0.1667, 0.5273], ["C", 0.6667, 0.5, 0.5273], ["C", 0.8333, 0.8333, 0.5273], ["C", 0.6667, 1.0, 0.5273], ["C", 0.8333, 0.3333, 0.5273], ["C", 0.0, 0.6667, 0.5273], ["C", 0.0, 0.1667, 0.5273], ["Si", 0.1667, 0.5, 0.4861], ["Si", 0.3333, 0.8333, 0.4861], ["Si", 0.1667, 1.0, 0.4861], ["Si", 0.3333, 0.3333, 0.4861], ["Si", 0.5, 0.6667, 0.4861], ["Si", 0.5, 0.1667, 0.4861], ["Si", 0.6667, 0.5, 0.4861], ["Si", 0.8333, 0.8333, 0.4861], ["Si", 0.6667, 1.0, 0.4861], ["Si", 0.8333, 0.3333, 0.4861], ["Si", 0.0, 0.6667, 0.4861], ["Si", 0.0, 0.1667, 0.4861], ["C", 0.1667, 0.6667, 0.4724], ["C", 0.3333, 0.0, 0.4724], ["C", 0.1667, 0.1667, 0.4724], ["C", 0.3333, 0.5, 0.4724], ["C", 0.5, 0.8333, 0.4724], ["C", 0.5, 0.3333, 0.4724], ["C", 0.6667, 0.6667, 0.4724], ["C", 0.8333, 0.0, 0.4724], ["C", 0.6667, 0.1667, 0.4724], ["C", 0.8333, 0.5, 0.4724], ["C", 0.0, 0.8333, 0.4724], ["C", 0.0, 0.3333, 0.4724], ["Si", 0.1667, 0.6667, 0.4314], ["Si", 0.3333, 0.0, 0.4314], ["Si", 0.1667, 0.1667, 0.4314], ["Si", 0.3333, 0.5, 0.4314], ["Si", 0.5, 0.8333, 0.4314], ["Si", 0.5, 0.3333, 0.4314], ["Si", 0.6667, 0.6667, 0.4314], ["Si", 0.8333, 0.0, 0.4314], ["Si", 0.6667, 0.1667, 0.4314], ["Si", 0.8333, 0.5, 0.4314], ["Si", 0.0, 0.8333, 0.4314], ["Si", 0.0, 0.3333, 0.4314], ["C", 1.0, 0.5, 0.4178], ["C", 0.1667, 0.8333, 0.4178], ["C", 0.0, 0.0, 0.4178], ["C", 0.1667, 0.3333, 0.4178], ["C", 0.3333, 0.6667, 0.4178], ["C", 0.3333, 0.1667, 0.4178], ["C", 0.5, 0.5, 0.4178], ["C", 0.6667, 0.8333, 0.4178], ["C", 0.5, 1.0, 0.4178], ["C", 0.6667, 0.3333, 0.4178], ["C", 0.8333, 0.6667, 0.4178], ["C", 0.8333, 0.1667, 0.4178], ["Si", 1.0, 0.5, 0.3767], ["Si", 0.1667, 0.8333, 0.3767], ["Si", 0.0, 0.0, 0.3767], ["Si", 0.1667, 0.3333, 0.3767], ["Si", 0.3333, 0.6667, 0.3767], ["Si", 0.3333, 0.1667, 0.3767], ["Si", 0.5, 0.5, 0.3767], ["Si", 0.6667, 0.8333, 0.3767], ["Si", 0.5, 1.0, 0.3767], ["Si", 0.6667, 0.3333, 0.3767], ["Si", 0.8333, 0.6667, 0.3767], ["Si", 0.8333, 0.1667, 0.3767], ["C", 0.1667, 0.6667, 0.363], ["C", 0.3333, 0.0, 0.363], ["C", 0.1667, 0.1667, 0.363], ["C", 0.3333, 0.5, 0.363], ["C", 0.5, 0.8333, 0.363], ["C", 0.5, 0.3333, 0.363], ["C", 0.6667, 0.6667, 0.363], ["C", 0.8333, 0.0, 0.363], ["C", 0.6667, 0.1667, 0.363], ["C", 0.8333, 0.5, 0.363], ["C", 0.0, 0.8333, 0.363], ["C", 0.0, 0.3333, 0.363], ["H", 0.1667, 0.6667, 0.3397], ["H", 0.3333, 0.0, 0.3397], ["H", 0.1667, 0.1667, 0.3397], ["H", 0.3333, 0.5, 0.3397], ["H", 0.5, 0.8333, 0.3397], ["H", 0.5, 0.3333, 0.3397], ["H", 0.6667, 0.6667, 0.3397], ["H", 0.8333, 0.0, 0.3397], ["H", 0.6667, 0.1667, 0.3397], ["H", 0.8333, 0.5, 0.3397], ["H", 0.0, 0.8333, 0.3397], ["H", 0.0, 0.3333, 0.3397], ["Si", 0.0035, 0.5065, 0.9988], ["Si", 0.1659, 0.8368, 0.9989], ["Si", 0.9936, 0.9982, 0.9987], ["Si", 0.1688, 0.3331, 0.9968], ["Si", 0.3361, 0.6651, 0.9997], ["Si", 0.3372, 0.1672, 0.999], ["Si", 0.5065, 0.4989, 0.9997], ["Si", 0.6632, 0.831, 0.001], ["Si", 0.4985, 0.9983, 0.9977], ["Si", 0.6671, 0.3328, 0.9993], ["Si", 0.8348, 0.6702, 0.0094], ["Si", 0.8333, 0.1684, 0.9989], ["C", 0.1689, 0.67, 0.0128], ["C", 0.3337, 0.9997, 0.013], ["C", 0.1657, 0.165, 0.0118], ["C", 0.3363, 0.4977, 0.0125], ["C", 0.4987, 0.8337, 0.0137], ["C", 0.5022, 0.3327, 0.0138], ["C", 0.666, 0.6669, 0.0155], ["C", 0.8311, 0.0006, 0.0135], ["C", 0.6657, 0.1662, 0.0126], ["C", 0.8341, 0.5, 0.014], ["C", 0.0024, 0.8379, 0.0145], ["C", 0.0023, 0.3368, 0.012], ["Si", 0.1676, 0.6674, 0.0542], ["Si", 0.3338, 0.9998, 0.0541], ["Si", 0.1664, 0.1668, 0.0536], ["Si", 0.3334, 0.4989, 0.054], ["Si", 0.4995, 0.834, 0.0545], ["Si", 0.4999, 0.3327, 0.0546], ["Si", 0.6657, 0.6666, 0.0561], ["Si", 0.8332, 0.0009, 0.0545], ["Si", 0.6659, 0.166, 0.0541], ["Si", 0.8334, 0.499, 0.0555], ["Si", 0.0014, 0.8352, 0.0557], ["Si", 0.001, 0.3341, 0.0537], ["C", 0.1667, 0.5, 0.0683], ["C", 0.3333, 0.8333, 0.0683], ["C", 0.1667, 1.0, 0.0683], ["C", 0.3333, 0.3333, 0.0683], ["C", 0.5, 0.6667, 0.0683], ["C", 0.5, 0.1667, 0.0683], ["C", 0.6667, 0.5, 0.0683], ["C", 0.8333, 0.8333, 0.0683], ["C", 0.6667, 1.0, 0.0683], ["C", 0.8333, 0.3333, 0.0683], ["C", 0.0, 0.6667, 0.0683], ["C", 0.0, 0.1667, 0.0683], ["Si", 0.1667, 0.5, 0.1094], ["Si", 0.3333, 0.8333, 0.1094], ["Si", 0.1667, 1.0, 0.1094], ["Si", 0.3333, 0.3333, 0.1094], ["Si", 0.5, 0.6667, 0.1094], ["Si", 0.5, 0.1667, 0.1094], ["Si", 0.6667, 0.5, 0.1094], ["Si", 0.8333, 0.8333, 0.1094], ["Si", 0.6667, 1.0, 0.1094], ["Si", 0.8333, 0.3333, 0.1094], ["Si", 0.0, 0.6667, 0.1094], ["Si", 0.0, 0.1667, 0.1094], ["C", 0.1667, 0.6667, 0.1231], ["C", 0.3333, 0.0, 0.1231], ["C", 0.1667, 0.1667, 0.1231], ["C", 0.3333, 0.5, 0.1231], ["C", 0.5, 0.8333, 0.1231], ["C", 0.5, 0.3333, 0.1231], ["C", 0.6667, 0.6667, 0.1231], ["C", 0.8333, 0.0, 0.1231], ["C", 0.6667, 0.1667, 0.1231], ["C", 0.8333, 0.5, 0.1231], ["C", 0.0, 0.8333, 0.1231], ["C", 0.0, 0.3333, 0.1231], ["Si", 0.1667, 0.6667, 0.1642], ["Si", 0.3333, 0.0, 0.1642], ["Si", 0.1667, 0.1667, 0.1642], ["Si", 0.3333, 0.5, 0.1642], ["Si", 0.5, 0.8333, 0.1642], ["Si", 0.5, 0.3333, 0.1642], ["Si", 0.6667, 0.6667, 0.1642], ["Si", 0.8333, 0.0, 0.1642], ["Si", 0.6667, 0.1667, 0.1642], ["Si", 0.8333, 0.5, 0.1642], ["Si", 0.0, 0.8333, 0.1642], ["Si", 0.0, 0.3333, 0.1642], ["C", 1.0, 0.5, 0.1777], ["C", 0.1667, 0.8333, 0.1777], ["C", 0.0, 0.0, 0.1777], ["C", 0.1667, 0.3333, 0.1777], ["C", 0.3333, 0.6667, 0.1777], ["C", 0.3333, 0.1667, 0.1777], ["C", 0.5, 0.5, 0.1777], ["C", 0.6667, 0.8333, 0.1777], ["C", 0.5, 1.0, 0.1777], ["C", 0.6667, 0.3333, 0.1777], ["C", 0.8333, 0.6667, 0.1777], ["C", 0.8333, 0.1667, 0.1777], ["Si", 1.0, 0.5, 0.2189], ["Si", 0.1667, 0.8333, 0.2189], ["Si", 0.0, 0.0, 0.2189], ["Si", 0.1667, 0.3333, 0.2189], ["Si", 0.3333, 0.6667, 0.2189], ["Si", 0.3333, 0.1667, 0.2189], ["Si", 0.5, 0.5, 0.2189], ["Si", 0.6667, 0.8333, 0.2189], ["Si", 0.5, 1.0, 0.2189], ["Si", 0.6667, 0.3333, 0.2189], ["Si", 0.8333, 0.6667, 0.2189], ["Si", 0.8333, 0.1667, 0.2189], ["C", 0.1667, 0.6667, 0.2326], ["C", 0.3333, 0.0, 0.2326], ["C", 0.1667, 0.1667, 0.2326], ["C", 0.3333, 0.5, 0.2326], ["C", 0.5, 0.8333, 0.2326], ["C", 0.5, 0.3333, 0.2326], ["C", 0.6667, 0.6667, 0.2326], ["C", 0.8333, 0.0, 0.2326], ["C", 0.6667, 0.1667, 0.2326], ["C", 0.8333, 0.5, 0.2326], ["C", 0.0, 0.8333, 0.2326], ["C", 0.0, 0.3333, 0.2326], ["H", 0.1667, 0.6667, 0.2558], ["H", 0.3333, 0.0, 0.2558], ["H", 0.1667, 0.1667, 0.2558], ["H", 0.3333, 0.5, 0.2558], ["H", 0.5, 0.8333, 0.2558], ["H", 0.5, 0.3333, 0.2558], ["H", 0.6667, 0.6667, 0.2558], ["H", 0.8333, 0.0, 0.2558], ["H", 0.6667, 0.1667, 0.2558], ["H", 0.8333, 0.5, 0.2558], ["H", 0.0, 0.8333, 0.2558], ["H", 0.0, 0.3333, 0.2558], ["La", 0.6801, 0.4163, 0.79], ["O", 0.2674, 0.9877, 0.7828], ["O", 0.6702, 0.3363, 0.6351], ["O", 0.1507, 0.8353, 0.631], ["La", 0.7585, 0.9673, 0.9314], ["O", 0.5385, 0.6756, 0.8548], ["O", 0.3354, 0.6673, 0.6337], ["La", 0.2527, 0.9676, 0.8565], ["O", 0.3535, 0.1721, 0.9639], ["O", 0.4441, 0.3246, 0.7733], ["O", 0.5141, 0.1884, 0.8555], ["O", 0.4936, 0.9952, 0.962], ["La", 0.4433, 0.38, 0.8581], ["O", 0.6582, 0.5563, 0.6917], ["Be", 0.3883, 0.6397, 0.8402], ["O", 0.3266, 0.9935, 0.9056], ["La", 0.6567, 0.7453, 0.8112], ["O", 0.9524, 0.6716, 0.7354], ["O", 0.0279, 0.2226, 0.8104], ["O", 0.2329, 0.1672, 0.839], ["La", 0.5315, 0.1867, 0.9266], ["O", 0.1498, 0.8422, 0.9637], ["O", 0.6855, 0.512, 0.8378], ["La", 0.2813, 0.7837, 0.9311], ["O", 0.0098, 0.3801, 0.8675], ["O", 0.9986, 0.1558, 0.9107], ["La", 0.1642, 0.0947, 0.9306], ["O", 0.5103, 0.8222, 0.91], ["O", 0.6999, 0.8573, 0.631], ["La", 0.1037, 0.4658, 0.8145], ["O", 0.3397, 0.6592, 0.9645], ["La", 0.8717, 0.5666, 0.6674], ["O", 0.1294, 0.6476, 0.6857], ["La", 0.7849, 0.7461, 0.727], ["O", 0.3118, 0.1501, 0.6318], ["O", 0.484, 0.1322, 0.6884], ["La", 0.0754, 0.558, 0.7313], ["O", 0.974, 0.9853, 0.7657], ["Be", 0.7847, 0.2615, 0.7271], ["O", 0.3498, 0.7812, 0.8424], ["La", 0.4318, 0.1205, 0.7382], ["O", 0.6217, 0.9422, 0.8012], ["La", 0.1308, 0.436, 0.6631], ["O", 0.3048, 0.2263, 0.7182], ["La", 0.576, 0.9252, 0.8664], ["O", 0.7987, 0.9273, 0.851], ["O", 0.7405, 0.6476, 0.7759], ["La", 0.3151, 0.8743, 0.6667], ["O", 0.6516, 0.8065, 0.9665], ["O", 0.4007, 0.6229, 0.8029], ["Be", 0.1703, 0.4805, 0.877], ["O", 0.5485, 0.7278, 0.7289], ["O", 0.8256, 0.1431, 0.732], ["La", 0.3777, 0.8274, 0.788], ["O", 0.832, 0.1677, 0.9635], ["O", 0.0585, 0.9528, 0.8843], ["O", 0.8415, 0.3461, 0.8104], ["O", 0.1546, 0.3699, 0.7523], ["La", 0.7683, 0.3422, 0.8628], ["La", 0.8447, 0.7323, 0.8709], ["La", 0.0188, 0.7902, 0.7838], ["O", 0.8528, 0.3689, 0.7012], ["O", 0.396, 0.872, 0.7359], ["O", 0.8397, 0.6919, 0.631], ["O", 0.7124, 0.1488, 0.8978], ["O", 0.9344, 0.9096, 0.6914], ["O", 0.5038, 0.0032, 0.6318], ["La", 0.2022, 0.1752, 0.7899], ["O", 0.5434, 0.5106, 0.9651], ["Be", 0.5003, 0.837, 0.7188], ["La", 0.0112, 0.1365, 0.8609], ["O", 0.4145, 0.338, 0.9055], ["O", 0.1621, 0.3024, 0.6288], ["La", 0.815, 0.139, 0.7825], ["O", 0.9956, 0.5236, 0.9635], ["La", 0.453, 0.5813, 0.9271], ["O", 0.341, 0.4814, 0.689], ["O", 0.6835, 0.2598, 0.752], ["La", 0.9934, 0.3552, 0.9294], ["La", 0.6935, 0.1385, 0.6678], ["O", 0.2141, 0.5435, 0.9072], ["O", 0.9923, 0.1902, 0.6781], ["La", 0.439, 0.3132, 0.6684], ["La", 0.394, 0.4723, 0.7388], ["O", 0.6814, 0.3485, 0.9639], ["O", 0.2687, 0.4833, 0.852], ["O", 0.845, 0.1585, 0.6296], ["O", 0.8345, 0.5176, 0.9007], ["O", 0.9729, 0.9784, 0.9635], ["O", 0.023, 0.7859, 0.833], ["La", 0.0429, 0.1377, 0.7219], ["La", 0.8017, 0.5946, 0.9451], ["O", 0.1311, 0.6431, 0.7798], ["O", 0.537, 0.8878, 0.6863], ["O", 0.9913, 0.495, 0.6313], ["O", 0.1683, 0.3301, 0.9612], ["La", 0.9636, 0.0141, 0.6476], ["La", 0.5464, 0.6846, 0.6665], ["O", 0.7279, 0.7169, 0.9149], ["O", 0.499, 0.4998, 0.6316]]}, "structure_after_r2scan": {"lattice_angstrom": [[9.228, 5.328, 0.0], [-9.228, 5.328, 0.0], [0.0, 0.0, 46.015]], "sites_fractional": [["Si", 0.998, 0.5001, 0.5961], ["Si", 0.1658, 0.8326, 0.5965], ["Si", 0.0014, 0.999, 0.5832], ["Si", 0.1658, 0.3301, 0.5944], ["Si", 0.334, 0.6671, 0.5977], ["Si", 0.3307, 0.1608, 0.597], ["Si", 0.4983, 0.4984, 0.5963], ["Si", 0.6702, 0.8354, 0.5958], ["Si", 0.5017, 0.0005, 0.5966], ["Si", 0.6668, 0.3341, 0.5991], ["Si", 0.8296, 0.6681, 0.5962], ["Si", 0.8356, 0.1698, 0.5946], ["C", 0.167, 0.6667, 0.5829], ["C", 0.3333, 0.9979, 0.5824], ["C", 0.1692, 0.1658, 0.5803], ["C", 0.3325, 0.4999, 0.5825], ["C", 0.5015, 0.8334, 0.583], ["C", 0.4986, 0.3305, 0.5836], ["C", 0.6645, 0.6664, 0.582], ["C", 0.8343, 0.0014, 0.5804], ["C", 0.6673, 0.1687, 0.5828], ["C", 0.8311, 0.5007, 0.5831], ["C", 0.9992, 0.8307, 0.581], ["C", 0.001, 0.3351, 0.5814], ["Si", 0.1676, 0.6667, 0.5417], ["Si", 0.3341, 0.9996, 0.5415], ["Si", 0.1687, 0.1678, 0.5393], ["Si", 0.3332, 0.5009, 0.5414], ["Si", 0.4995, 0.8324, 0.5417], ["Si", 0.5004, 0.3324, 0.542], ["Si", 0.6653, 0.6657, 0.5412], ["Si", 0.832, 0.0001, 0.5393], ["Si", 0.6665, 0.168, 0.5416], ["Si", 0.8317, 0.4992, 0.5417], ["Si", 0.9999, 0.8312, 0.5396], ["Si", 0.0001, 0.3347, 0.5409], ["C", 0.1667, 0.5, 0.5273], ["C", 0.3333, 0.8333, 0.5273], ["C", 0.1667, 1.0, 0.5273], ["C", 0.3333, 0.3333, 0.5273], ["C", 0.5, 0.6667, 0.5273], ["C", 0.5, 0.1667, 0.5273], ["C", 0.6667, 0.5, 0.5273], ["C", 0.8333, 0.8333, 0.5273], ["C", 0.6667, 1.0, 0.5273], ["C", 0.8333, 0.3333, 0.5273], ["C", 0.0, 0.6667, 0.5273], ["C", 0.0, 0.1667, 0.5273], ["Si", 0.1667, 0.5, 0.4861], ["Si", 0.3333, 0.8333, 0.4861], ["Si", 0.1667, 1.0, 0.4861], ["Si", 0.3333, 0.3333, 0.4861], ["Si", 0.5, 0.6667, 0.4861], ["Si", 0.5, 0.1667, 0.4861], ["Si", 0.6667, 0.5, 0.4861], ["Si", 0.8333, 0.8333, 0.4861], ["Si", 0.6667, 1.0, 0.4861], ["Si", 0.8333, 0.3333, 0.4861], ["Si", 0.0, 0.6667, 0.4861], ["Si", 0.0, 0.1667, 0.4861], ["C", 0.1667, 0.6667, 0.4724], ["C", 0.3333, 0.0, 0.4724], ["C", 0.1667, 0.1667, 0.4724], ["C", 0.3333, 0.5, 0.4724], ["C", 0.5, 0.8333, 0.4724], ["C", 0.5, 0.3333, 0.4724], ["C", 0.6667, 0.6667, 0.4724], ["C", 0.8333, 0.0, 0.4724], ["C", 0.6667, 0.1667, 0.4724], ["C", 0.8333, 0.5, 0.4724], ["C", 0.0, 0.8333, 0.4724], ["C", 0.0, 0.3333, 0.4724], ["Si", 0.1667, 0.6667, 0.4314], ["Si", 0.3333, 0.0, 0.4314], ["Si", 0.1667, 0.1667, 0.4314], ["Si", 0.3333, 0.5, 0.4314], ["Si", 0.5, 0.8333, 0.4314], ["Si", 0.5, 0.3333, 0.4314], ["Si", 0.6667, 0.6667, 0.4314], ["Si", 0.8333, 0.0, 0.4314], ["Si", 0.6667, 0.1667, 0.4314], ["Si", 0.8333, 0.5, 0.4314], ["Si", 0.0, 0.8333, 0.4314], ["Si", 0.0, 0.3333, 0.4314], ["C", 1.0, 0.5, 0.4178], ["C", 0.1667, 0.8333, 0.4178], ["C", 0.0, 0.0, 0.4178], ["C", 0.1667, 0.3333, 0.4178], ["C", 0.3333, 0.6667, 0.4178], ["C", 0.3333, 0.1667, 0.4178], ["C", 0.5, 0.5, 0.4178], ["C", 0.6667, 0.8333, 0.4178], ["C", 0.5, 1.0, 0.4178], ["C", 0.6667, 0.3333, 0.4178], ["C", 0.8333, 0.6667, 0.4178], ["C", 0.8333, 0.1667, 0.4178], ["Si", 1.0, 0.5, 0.3767], ["Si", 0.1667, 0.8333, 0.3767], ["Si", 0.0, 0.0, 0.3767], ["Si", 0.1667, 0.3333, 0.3767], ["Si", 0.3333, 0.6667, 0.3767], ["Si", 0.3333, 0.1667, 0.3767], ["Si", 0.5, 0.5, 0.3767], ["Si", 0.6667, 0.8333, 0.3767], ["Si", 0.5, 1.0, 0.3767], ["Si", 0.6667, 0.3333, 0.3767], ["Si", 0.8333, 0.6667, 0.3767], ["Si", 0.8333, 0.1667, 0.3767], ["C", 0.1667, 0.6667, 0.363], ["C", 0.3333, 0.0, 0.363], ["C", 0.1667, 0.1667, 0.363], ["C", 0.3333, 0.5, 0.363], ["C", 0.5, 0.8333, 0.363], ["C", 0.5, 0.3333, 0.363], ["C", 0.6667, 0.6667, 0.363], ["C", 0.8333, 0.0, 0.363], ["C", 0.6667, 0.1667, 0.363], ["C", 0.8333, 0.5, 0.363], ["C", 0.0, 0.8333, 0.363], ["C", 0.0, 0.3333, 0.363], ["H", 0.1667, 0.6667, 0.3397], ["H", 0.3333, 0.0, 0.3397], ["H", 0.1667, 0.1667, 0.3397], ["H", 0.3333, 0.5, 0.3397], ["H", 0.5, 0.8333, 0.3397], ["H", 0.5, 0.3333, 0.3397], ["H", 0.6667, 0.6667, 0.3397], ["H", 0.8333, 0.0, 0.3397], ["H", 0.6667, 0.1667, 0.3397], ["H", 0.8333, 0.5, 0.3397], ["H", 0.0, 0.8333, 0.3397], ["H", 0.0, 0.3333, 0.3397], ["Si", 0.0035, 0.5059, 0.9991], ["Si", 0.1653, 0.8347, 0.9992], ["Si", 0.9932, 0.9979, 0.9989], ["Si", 0.1676, 0.3325, 0.9969], ["Si", 0.3359, 0.6647, 0.9999], ["Si", 0.3361, 0.1661, 0.9993], ["Si", 0.5049, 0.4975, 0.9999], ["Si", 0.6632, 0.8314, 0.0012], ["Si", 0.4977, 0.9978, 0.9982], ["Si", 0.6654, 0.3314, 0.9996], ["Si", 0.8333, 0.6688, 0.0115], ["Si", 0.8321, 0.1673, 0.999], ["C", 0.1688, 0.6689, 0.0132], ["C", 0.3326, 0.9988, 0.0132], ["C", 0.1652, 0.1645, 0.0119], ["C", 0.3355, 0.4972, 0.0127], ["C", 0.4986, 0.8334, 0.0139], ["C", 0.501, 0.3317, 0.014], ["C", 0.6654, 0.6662, 0.0156], ["C", 0.8311, 0.0003, 0.0137], ["C", 0.6652, 0.1656, 0.0129], ["C", 0.8334, 0.4999, 0.0139], ["C", 0.0006, 0.8359, 0.0144], ["C", 0.0012, 0.3359, 0.0121], ["Si", 0.1679, 0.6672, 0.0542], ["Si", 0.3337, 0.9995, 0.0541], ["Si", 0.1662, 0.1667, 0.0535], ["Si", 0.3331, 0.4984, 0.0539], ["Si", 0.4995, 0.8342, 0.0545], ["Si", 0.4993, 0.3321, 0.0545], ["Si", 0.6651, 0.6664, 0.0564], ["Si", 0.833, 0.001, 0.0544], ["Si", 0.6654, 0.1656, 0.054], ["Si", 0.8331, 0.4985, 0.0558], ["Si", 0.0015, 0.8353, 0.0559], ["Si", 0.0011, 0.334, 0.0536], ["C", 0.1667, 0.5, 0.0683], ["C", 0.3333, 0.8333, 0.0683], ["C", 0.1667, 1.0, 0.0683], ["C", 0.3333, 0.3333, 0.0683], ["C", 0.5, 0.6667, 0.0683], ["C", 0.5, 0.1667, 0.0683], ["C", 0.6667, 0.5, 0.0683], ["C", 0.8333, 0.8333, 0.0683], ["C", 0.6667, 1.0, 0.0683], ["C", 0.8333, 0.3333, 0.0683], ["C", 0.0, 0.6667, 0.0683], ["C", 0.0, 0.1667, 0.0683], ["Si", 0.1667, 0.5, 0.1094], ["Si", 0.3333, 0.8333, 0.1094], ["Si", 0.1667, 1.0, 0.1094], ["Si", 0.3333, 0.3333, 0.1094], ["Si", 0.5, 0.6667, 0.1094], ["Si", 0.5, 0.1667, 0.1094], ["Si", 0.6667, 0.5, 0.1094], ["Si", 0.8333, 0.8333, 0.1094], ["Si", 0.6667, 1.0, 0.1094], ["Si", 0.8333, 0.3333, 0.1094], ["Si", 0.0, 0.6667, 0.1094], ["Si", 0.0, 0.1667, 0.1094], ["C", 0.1667, 0.6667, 0.1231], ["C", 0.3333, 0.0, 0.1231], ["C", 0.1667, 0.1667, 0.1231], ["C", 0.3333, 0.5, 0.1231], ["C", 0.5, 0.8333, 0.1231], ["C", 0.5, 0.3333, 0.1231], ["C", 0.6667, 0.6667, 0.1231], ["C", 0.8333, 0.0, 0.1231], ["C", 0.6667, 0.1667, 0.1231], ["C", 0.8333, 0.5, 0.1231], ["C", 0.0, 0.8333, 0.1231], ["C", 0.0, 0.3333, 0.1231], ["Si", 0.1667, 0.6667, 0.1642], ["Si", 0.3333, 0.0, 0.1642], ["Si", 0.1667, 0.1667, 0.1642], ["Si", 0.3333, 0.5, 0.1642], ["Si", 0.5, 0.8333, 0.1642], ["Si", 0.5, 0.3333, 0.1642], ["Si", 0.6667, 0.6667, 0.1642], ["Si", 0.8333, 0.0, 0.1642], ["Si", 0.6667, 0.1667, 0.1642], ["Si", 0.8333, 0.5, 0.1642], ["Si", 0.0, 0.8333, 0.1642], ["Si", 0.0, 0.3333, 0.1642], ["C", 1.0, 0.5, 0.1777], ["C", 0.1667, 0.8333, 0.1777], ["C", 0.0, 0.0, 0.1777], ["C", 0.1667, 0.3333, 0.1777], ["C", 0.3333, 0.6667, 0.1777], ["C", 0.3333, 0.1667, 0.1777], ["C", 0.5, 0.5, 0.1777], ["C", 0.6667, 0.8333, 0.1777], ["C", 0.5, 1.0, 0.1777], ["C", 0.6667, 0.3333, 0.1777], ["C", 0.8333, 0.6667, 0.1777], ["C", 0.8333, 0.1667, 0.1777], ["Si", 1.0, 0.5, 0.2189], ["Si", 0.1667, 0.8333, 0.2189], ["Si", 0.0, 0.0, 0.2189], ["Si", 0.1667, 0.3333, 0.2189], ["Si", 0.3333, 0.6667, 0.2189], ["Si", 0.3333, 0.1667, 0.2189], ["Si", 0.5, 0.5, 0.2189], ["Si", 0.6667, 0.8333, 0.2189], ["Si", 0.5, 1.0, 0.2189], ["Si", 0.6667, 0.3333, 0.2189], ["Si", 0.8333, 0.6667, 0.2189], ["Si", 0.8333, 0.1667, 0.2189], ["C", 0.1667, 0.6667, 0.2326], ["C", 0.3333, 0.0, 0.2326], ["C", 0.1667, 0.1667, 0.2326], ["C", 0.3333, 0.5, 0.2326], ["C", 0.5, 0.8333, 0.2326], ["C", 0.5, 0.3333, 0.2326], ["C", 0.6667, 0.6667, 0.2326], ["C", 0.8333, 0.0, 0.2326], ["C", 0.6667, 0.1667, 0.2326], ["C", 0.8333, 0.5, 0.2326], ["C", 0.0, 0.8333, 0.2326], ["C", 0.0, 0.3333, 0.2326], ["H", 0.1667, 0.6667, 0.2558], ["H", 0.3333, 0.0, 0.2558], ["H", 0.1667, 0.1667, 0.2558], ["H", 0.3333, 0.5, 0.2558], ["H", 0.5, 0.8333, 0.2558], ["H", 0.5, 0.3333, 0.2558], ["H", 0.6667, 0.6667, 0.2558], ["H", 0.8333, 0.0, 0.2558], ["H", 0.6667, 0.1667, 0.2558], ["H", 0.8333, 0.5, 0.2558], ["H", 0.0, 0.8333, 0.2558], ["H", 0.0, 0.3333, 0.2558], ["La", 0.6779, 0.42, 0.7903], ["O", 0.2653, 0.9897, 0.7834], ["O", 0.6691, 0.3358, 0.6352], ["O", 0.1501, 0.8329, 0.6314], ["La", 0.7589, 0.9656, 0.9315], ["O", 0.5312, 0.6738, 0.8556], ["O", 0.3363, 0.6678, 0.6337], ["La", 0.2491, 0.9693, 0.8568], ["O", 0.352, 0.1707, 0.9642], ["O", 0.4417, 0.3298, 0.7735], ["O", 0.5108, 0.1882, 0.8567], ["O", 0.4921, 0.9947, 0.9625], ["La", 0.4388, 0.3837, 0.8585], ["O", 0.6611, 0.5609, 0.6918], ["Be", 0.3818, 0.6406, 0.8408], ["O", 0.3254, 0.9927, 0.906], ["La", 0.6492, 0.7449, 0.8117], ["O", 0.9504, 0.6779, 0.7358], ["O", 0.0246, 0.227, 0.81], ["O", 0.23, 0.17, 0.8391], ["La", 0.5315, 0.1841, 0.9275], ["O", 0.1458, 0.8367, 0.9642], ["O", 0.6825, 0.5123, 0.8387], ["La", 0.2809, 0.7845, 0.9318], ["O", 0.0044, 0.3836, 0.8688], ["O", 0.9973, 0.1583, 0.9108], ["La", 0.1651, 0.1009, 0.9307], ["O", 0.5105, 0.8242, 0.9107], ["O", 0.7017, 0.8588, 0.6306], ["La", 0.0973, 0.4687, 0.8156], ["O", 0.3388, 0.6587, 0.9648], ["La", 0.8736, 0.5698, 0.6671], ["O", 0.1304, 0.6483, 0.6865], ["La", 0.7817, 0.749, 0.7273], ["O", 0.308, 0.1478, 0.6321], ["O", 0.4828, 0.1318, 0.6886], ["La", 0.0634, 0.5527, 0.7319], ["O", 0.9704, 0.9898, 0.7657], ["Be", 0.7774, 0.2619, 0.7272], ["O", 0.3434, 0.7805, 0.8431], ["La", 0.4292, 0.1223, 0.7383], ["O", 0.6184, 0.9457, 0.8025], ["La", 0.1385, 0.4437, 0.6626], ["O", 0.2969, 0.222, 0.7184], ["La", 0.5699, 0.9271, 0.8668], ["O", 0.7938, 0.9281, 0.8524], ["O", 0.742, 0.6537, 0.777], ["La", 0.3185, 0.876, 0.6665], ["O", 0.6526, 0.8066, 0.9668], ["O", 0.3942, 0.6234, 0.804], ["Be", 0.1657, 0.4824, 0.8777], ["O", 0.5455, 0.7299, 0.731], ["O", 0.8163, 0.1422, 0.7316], ["La", 0.3741, 0.8273, 0.7879], ["O", 0.8295, 0.1652, 0.9637], ["O", 0.055, 0.9539, 0.885], ["O", 0.8353, 0.3467, 0.8114], ["O", 0.1516, 0.3756, 0.7504], ["La", 0.7619, 0.3425, 0.8634], ["La", 0.8418, 0.7343, 0.8713], ["La", 0.017, 0.7946, 0.7841], ["O", 0.8438, 0.3687, 0.7012], ["O", 0.4018, 0.8818, 0.7367], ["O", 0.8366, 0.6902, 0.631], ["O", 0.7122, 0.15, 0.8984], ["O", 0.9246, 0.9148, 0.6908], ["O", 0.5041, 0.003, 0.6319], ["La", 0.2004, 0.178, 0.79], ["O", 0.5429, 0.51, 0.9655], ["Be", 0.502, 0.841, 0.7195], ["La", 0.0076, 0.1375, 0.8611], ["O", 0.4088, 0.3412, 0.9058], ["O", 0.1594, 0.3005, 0.6288], ["La", 0.8104, 0.1404, 0.7824], ["O", 0.9943, 0.5233, 0.964], ["La", 0.4514, 0.5807, 0.9277], ["O", 0.347, 0.482, 0.6879], ["O", 0.6828, 0.2655, 0.7526], ["La", 0.9871, 0.3551, 0.9295], ["La", 0.6962, 0.1401, 0.668], ["O", 0.2106, 0.5458, 0.9079], ["O", 0.9911, 0.1975, 0.678], ["La", 0.4401, 0.3133, 0.6678], ["La", 0.3903, 0.4729, 0.7379], ["O", 0.6816, 0.3478, 0.9643], ["O", 0.262, 0.4829, 0.8527], ["O", 0.8433, 0.1572, 0.6294], ["O", 0.8269, 0.5133, 0.9027], ["O", 0.9741, 0.9783, 0.9637], ["O", 0.0201, 0.7891, 0.8334], ["La", 0.0367, 0.1394, 0.7217], ["La", 0.8038, 0.5964, 0.9456], ["O", 0.1245, 0.6431, 0.7802], ["O", 0.5394, 0.8879, 0.6868], ["O", 0.9907, 0.4934, 0.6314], ["O", 0.1661, 0.3293, 0.9615], ["La", 0.9677, 0.0245, 0.6476], ["La", 0.5542, 0.6885, 0.6658], ["O", 0.7282, 0.7171, 0.9155], ["O", 0.4987, 0.5, 0.6315]]}, "definitions": "The barrier for holes is the channel's valence edge less the insulator's, and that for electrons is the insulator's conduction edge less the channel's. By our own rule, the glass's valence edge passes over one filled level for every 20 anions, which in oxides usually puts it 0.2 to 0.7 eV under the highest, and with nitrogen can put it further. Its conduction edge passes over up to as many empty levels that are spread over fewer than ten atoms.", "run_times": ["r²SCAN and HSE06 on the channel's crystal (8 atoms): 8 s on 16 vCPUs (Intel Xeon).", "melt, quench and vibrations of the glass with PET-MAD, 6 runs (93 atoms): 639 to 1,946 s each on 4 vCPUs (AMD EPYC, Intel Xeon).", "r²SCAN relaxation of the glass in the DFT code, 6 runs (93 atoms): 213 to 962 s each on 16 vCPUs (AMD EPYC).", "levels of the glass in the DFT code, once with HSE06 and twice with dielectric-dependent PBE0, 6 runs (93 atoms): 287 to 859 s each on 16 vCPUs (AMD EPYC, Intel Xeon).", "melt and quench of the insulator on the channel with PET-MAD, 10 runs (268 atoms): 669 to 3,653 s each on 16 vCPUs (AMD EPYC, Intel Xeon).", "r²SCAN relaxation of the stack in the DFT code, 10 runs (364 atoms): 246 to 548 s each on 16 vCPUs (AMD EPYC, Intel Xeon)."]}